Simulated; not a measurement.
{"formula": "Ru3RhGa4", "space_group": "Pmmm", "property": "optical response and colour of a metal", "method": {"name": "r²SCAN", "program": "dft", "known_error": "In our tests on 21 metals, its reflectance near 633 nm missed the measured one by 4 percentage points in the median, but by 19 to 28 in copper, TiN and AuAl₂, and in an earlier test by 38 in VN."}, "notes": ["The spectrum is that of independent particles, without local fields or spin–orbit coupling. The free electrons' damping isn't calculated, but taken as 0.1 eV. The transitions between bands are smeared by 0.1 eV, and their lifetimes, which would smooth peaks and dips, are left out.", "A reflectance is a flat surface's at normal incidence, and the colour is that of its mirror reflection in daylight. They and ε are means over polarisations. The film is free-standing and has that mean ε, and the sunlight is AM1.5G. The sphere is far smaller than the wavelength, and a value for a range is a mean over photon energy. The dip is the lowest clear local minimum from 390 to 750 nm, and its place is only rough.", "The lowest plasmon is taken as the first energy at which ε₁ rises through zero with an ε₂ under 2, or under 5 if that zero is sharp. The strongest peak of energy loss can lie far higher. Over 8 eV ε₁ often grazes zero, so the plasmon can be many eV wide, and another zero could have counted. Its energy hasn't been tested against measurement."], "values": {"unscreened_plasma_energy_of_free_electrons_eV": 6.0, "least_unscreened_plasma_energy_over_polarisations_eV": 5.27, "polarisation_of_plasmon_and_onset": "along a", "lowest_plasmon_eV": 19.71, "interband_onset_eV": null, "reflectance_percent": {"450 nm": 43, "550 nm": 41, "633 nm": 33, "650 nm": 32}, "permittivity_at_633_nm": {"ε1": 3.7, "ε2": 8.3}, "dip_in_reflectance": {"wavelength_nm": 660, "reflectance_percent": 32}, "interband_ε2": {"0.5 eV": 74, "0.75 eV": 22, "1 eV": 11, "1.25 eV": 7.3, "1.5 eV": 5.5, "2 eV": 8.5, "3 eV": 12, "5 eV": 5.5}, "colour_CIELAB": {"L*": 69, "a*": -5, "b*": -4, "C*": 6}, "sunlight_absorbed_by_an_opaque_piece_percent": 40, "daylight_through_a_10_nm_film_percent": 36, "width_of_hyperbolic_range_eV": 0.0, "absorption_of_a_small_sphere_in_water_um2_per_um3": {"400 to 700 nm": 17, "700 to 1350 nm": 10}, "mean_interband_ε2_from_800_to_2500_nm": 18}, "structure": {"cell": {"a": 2.994, "b": 4.243, "c": 8.483}, "sites": [["Ru", "1a", 0, 0, 0], ["Ru", "2r", 0, 0.5, 0.2522], ["Rh", "1c", 0, 0, 0.5], ["Ga", "1f", 0.5, 0.5, 0], ["Ga", "1h", 0.5, 0.5, 0.5], ["Ga", "2s", 0.5, 0, 0.2475]], "relaxed_in": "r²SCAN", "starting_structure": "a calculated one from the Alexandria database"}, "ground_state": {"method": "r²SCAN", "program": "dft", "energy_above_hull_meV_per_atom": 3, "magnetic_order": "none"}, "notes_on_the_results": {"notes": ["The free electrons' plasma energy is 6.00 eV (6.5 along a, 6.2 along b and 5.3 along c). The plasmon is given for light polarised along a, where the crystal conducts best. That polarisation's ε₁ first rises through zero at 1.80 eV, but with an ε₂ of 6.9 that is too damped to count as a plasmon. The lowest zero that is sharp, or has little loss, is the plasmon at 19.71 eV.", "Up to 8 eV, the mean ε₂ of the transitions between bands has a local peak of 13 at 2.5 eV. For light polarised along a, the ε₂ of the transitions between bands is already over 1 at 0.3 eV, the lowest energy that is looked at, so no onset is given. A clear window, in which it stays under 1 just above the plasmon, is looked for only where the plasmon lies under 5 eV.", "Between 0.5 and 5 eV, a small sphere of it in water absorbs with its most prominent peak at 4.93 eV, where its cross-section for each volume is 64 μm² per μm³ and ε is 0.03 + 5.9i for the polarisation that absorbs most. The sphere's plasmon needs ε₁ near −3.5 and a small ε₂.", "From 4.15 eV to 4.33 eV, ε₁ is negative for one polarisation and positive for another, and that is the widest of several such stretches. But to count as hyperbolic it has to be larger in size than ε₂ in both, and no such range is 0.05 eV wide. Within that stretch it comes nearest at 4.20 eV, where ε is 0.32 + 10i along a, 0.31 + 11i along b and −0.41 + 11i along c."]}, "run_times": {"this_property": ["r²SCAN single point with independent-particle optics (8 atoms, 560 k-points, 280-point k-mesh for the optics, 115 bands, k·p interpolation between the k-points): 98 s on 4 vCPUs (AMD EPYC)."]}}